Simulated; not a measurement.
{"formula": "Ca2LaNbO6", "space_group": "Pc", "property": "point defect", "of": {"defect": "Cr on Nb's site"}, "method": {"name": "r²SCAN supercell at one k-point, searched from several starting structures in PBEsol, relaxed in VASP, given its energies by single points in our DFT code, corrected for its size, and set against HSE06's band edges", "program": "VASP 6.6.1 for the supercells' structures, with our DFT code for their energies, our DFT code for the band edges and the permittivity, and pydefect 0.10.1 for the correction", "known_error": "Twenty-nine levels of Ti to Cu, nearly all in tetrahedral semiconductors, were 0.2 eV from measured ones on average, but both in gaps of over 3.5 eV were 0.8 too high; formation energies were 0.5 eV off for Schottky and Frenkel pairs, nearly all in halides, and a like calculation of neutral oxygen vacancies was 0.8 eV off. All those tests but the oxygen vacancies' had VASP's energies for the supercells, and not our DFT code's. The cells weren't relaxed again in our DFT code, which would usually change the energies only slightly. A capture's relaxation and emission peak are more sensitive to that."}, "notes": ["Charges from +1 to −3 were calculated, in a supercell of 80 atoms whose images lie 11.3 Å apart. There, at one mean-value k-point, away from Γ, VASP relaxed 22 defect structures with PBEsol, and then, with r²SCAN, the best at each charge that the defect held. A relaxation stops, often at its first step in the second functional, once it is predicted to gain under 4 meV more in the first or 8 meV in the second, and that gain is counted. One that runs out of steps may have up to 50 meV left. The size correction (after Kumagai and Oba) uses a static permittivity of 25 to 46 by axis.", "Where Cr has a partly filled d or f shell, its levels are less sure, since r²SCAN misplaces such a shell.", "Only the nearest neighbours are listed, so longer bonds may be left out. In such a compound of Nb, HSE06's gap may be too wide as well as too narrow, and the levels' depths err with it. The edges' error also passes into the formation energies of charged states, and of those with a shallow or localised carrier.", "The remaining notes are on the crystal's structure and ground state.", "In a wide-gap oxide of Ti, V, Nb, Ta, Mo or W, the gap in r²SCAN is typically 0 to 15% below the measured edge of absorption, by our tests."], "caution": "Some of these results are doubtful; see the notes after them.", "values": {"host_band_gap_eV": 5.1, "stable_charges": [1, 0, -1, -2], "transition_levels": [{"charges": "+1/0", "above_valence_band_eV": 1.48, "below_conduction_band_eV": 3.62}, {"charges": "0/-1", "above_valence_band_eV": 2.0, "below_conduction_band_eV": 3.1}, {"charges": "-1/-2", "above_valence_band_eV": 2.82, "below_conduction_band_eV": 2.28}], "formation_energy_with_fermi_level_at_valence_band_top_eV": {"+1": -0.24, "0": 1.23, "-1": 3.23, "-2": 6.05}, "formation_energy_with_fermi_level_in_mid_gap_eV": 0.68, "growth_for_these_energies": {"favours_the_defect": "most", "chemical_potentials_from_elements_at_0_K_eV": {"Cr": -4.52, "Nb": -7.99}, "in_equilibrium_with": ["solid CaO from the Materials Project", "solid CaCrO₄ from the Materials Project", "solid LaCrO₃ from the Materials Project", "solid La₂CrO₆ from the Materials Project"]}, "unpaired_electrons": {"+1": 0, "0": 1, "-1": 2, "-2": 3}, "capture_of_a_carrier": {"charge_before": -2, "captures": "hole", "zero_phonon_line_eV": 2.82, "relaxation_energy_eV": 1.02, "mean_phonon_energy_meV": 67, "huang_rhys_factor": 15.1, "classical_barrier_to_nonradiative_capture_eV": 0.79, "emission_peak_if_radiative_eV": 1.8, "emission_width_at_300_K_eV": 0.66}}, "structure": {"cell": {"a": 5.658, "b": 5.903, "c": 9.924, "beta": 124.66}, "sites": [["Ca", "2a", 0, 0.1942, 0], ["Ca", "2a", 0.2284, 0.2478, 0.7461], ["La", "2a", 0.461, 0.3036, 0.4913], ["Nb", "2a", 0.7265, 0.2474, 0.2437], ["O", "2a", 0.0674, 0.0676, 0.2998], ["O", "2a", 0.3893, 0.4273, 0.1934], ["O", "2a", 0.4823, 0.0314, 0.6762], ["O", "2a", 0.617, 0.2978, 0.0165], ["O", "2a", 0.8454, 0.1949, 0.4751], ["O", "2a", 0.9694, 0.4706, 0.8139]], "relaxed_in": "r²SCAN", "starting_structure": "a guess, made by putting other elements into another crystal's structure, and relaxing or resizing it with learned potentials"}, "ground_state": {"method": "r²SCAN", "program": "our DFT code", "energy_above_hull_meV_per_atom": 0, "magnetic_order": "none"}, "notes_on_the_results": {"notes": ["Aligned by the mean electrostatic potential, HSE06's valence-band top lies 0.72 eV below r²SCAN's, and its conduction-band bottom 0.42 eV above r²SCAN's, whose gap is 3.96 eV with the supercell's settings. Unless it is said below, a deep level stays put while those edges move, so its depth changes by that edge's shift.", "The formation energies and levels are from single points in our DFT code with r²SCAN, at the same k-point, on the structures that VASP relaxed: the perfect cell's and the defect's at charges of +1, 0, −1, −2 and −3. The elements' energies are our DFT code's too, as the chemical potentials are. The structures, the spins, the orbitals that decide which states count and the relaxation that follows a capture are VASP's. So are r²SCAN's own gap and band edges above, and the energy by which the perfect crystal traps a carrier, which therefore compares only roughly with the energies here.", "At a charge of +1, it has 6 O at 1.82 to 1.89 Å, where Nb had 6 O at 1.98 to 2.02 Å. At a charge of 0, with one unpaired electron and 87% of the atoms' spin on one Cr, it has 6 O at 1.83 to 1.98 Å, where Nb had 6 O at 1.98 to 2.02 Å. At a charge of −1, with two unpaired electrons and 94% of the atoms' spin on one Cr, it has 6 O at 1.89 to 2.05 Å, where Nb had 6 O at 1.98 to 2.02 Å. At a charge of −2, with three unpaired electrons and 97% of the atoms' spin on one Cr, it has 6 O at 1.99 to 2.07 Å, where Nb had 6 O at 1.98 to 2.02 Å.", "At a charge of −2 the defect can capture a hole from the valence-band top, which frees 2.82 eV. The atoms then move, by 2.1 amu^½ Å in mass-weighted distance, and give 1.02 eV to phonons, so the emission peaks at 1.80 eV. Of that relaxation, 0.43 eV is the correction for the cell's size, mostly for the ions' polarisation beyond it. The motion and its forces are only those within the cell. By the forces that set off that motion, the phonons' mean energy is 67 meV, and so the Huang–Rhys factor is 15. That makes the band 0.62 eV wide at half its height in the cold, and 0.66 eV at 300 K. The two states' parabolas cross 0.79 eV up, which is the classical barrier to capture without light. Any error in HSE06's gap passes into these energies. Stiff modes rule the phonons' mean energy, so the Huang–Rhys factor is a lower bound. This isn't the light of a transition within Cr's own d or f shells, which wasn't calculated. The hole is taken from its band's edge, though by this method it first traps itself in this crystal, by 0.72 eV, which would lower the zero-phonon line by as much. In our tests in GaN, this method's emission peaks were 0.15 to 0.9 eV too low.", "With the Fermi level at the valence-band top, the formation energy is 13.49 eV at a charge of −3. By these runs that charge is never stable, and in a larger cell the defect may not keep it.", "O₂ is taken as no richer than at 1000 K and 1 bar, and all else is at 0 K. With the Fermi level less than 0.24 eV above the valence-band top, or less than 2.08 eV below the conduction-band bottom, its energy is below zero, so it would form until it had pushed the Fermi level back."]}, "run_times": {"this_property": ["Our DFT code, r²SCAN single point (20 atoms, 36 k-points): 14 s on 4 vCPUs (AMD EPYC).", "Our DFT code, HSE06 single point with band energies (20 atoms, 24 k-points, bands at 3 k-points): 99 s on 16 vCPUs (AMD EPYC).", "Our DFT code, r²SCAN single point with band energies (20 atoms, 80 k-points, bands at 4 k-points): 27 s on 4 vCPUs (AMD EPYC).", "Our DFT code, r²SCAN DFPT Γ-point phonons, permittivity and Born charges with their ground state (20 atoms, 36 k-points, further k-points of its own for the field's response): 48 s on 16 vCPUs (AMD EPYC).", "pydefect, finite-size charge corrections, 27 runs: 2 to 4 s each on 4 vCPUs, summing to 84 s.", "Our DFT code, r²SCAN single point, 6 runs (80 atoms, 1 k-point): from 20 s (charged cell) to 1.9 min (spin-polarised, charged cell) on 4 vCPUs (Intel Xeon), summing to 6.8 min.", "Its runs, timed or not, include those on the perfect crystal, and any on an element, but not those behind its hull of competing phases."]}}